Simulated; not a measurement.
{"formula": "Ni1.5Co1.5V2O8", "space_group": "Cmce", "property": "random alloy", "of": {"alloy": "(Ni1-xCox)3V2O8", "x": 0.5}, "method": {"name": "r²SCAN+U (U = 2.3 eV on Co, 2.4 eV on Ni and 1 eV on V) on a special quasirandom cell of 78 atoms, at 0 K and without the entropy of mixing; the gap is HSE06's without spin–orbit coupling, from that cell's highest filled level to its lowest empty one", "program": "The DFT code, and icet 4.0 for the arrangement", "known_error": "In our tests on 44 magnetic insulators of 3d metals, HSE06 missed the measured gap, mostly an edge of absorption, by 0.7 eV on average, and was usually too wide."}, "notes": ["The gap is that of one small arrangement, whose outermost levels may lie on a few atoms, so it can differ in a larger cell.", "r²SCAN+U can choose the wrong magnetic order for an end member, or give one to a crystal that really has none.", "The distances are means over each shared site's 6 nearest atoms.", "Ni is spread evenly over 2 kinds of site, though real atoms may prefer one.", "The formation energy is relative to Co's fitted energy, Ni's fitted energy, V's fitted energy and O₂'s fitted energy."], "values": {"band_gap_eV": 3.38, "mixing_energy_meV_per_atom": 0.7, "interaction_parameter_eV_per_shared_site": 0.013, "formation_energy_eV_per_atom": -1.905, "net_spin_moment_μB_per_atom": 0.42, "mean_sizes_of_spin_moments_in_atomic_spheres_μB": {"Co": 2.58, "Ni": 1.68, "V": 0.07}, "density_g_per_cm3": 4.77, "volume_Å3_per_atom": 10.88, "volume_above_vegards_law_percent": 0.0, "mean_nearest_neighbour_distances_Å": {"Ni–O": 2.06, "Co–O": 2.09}}, "structure": {"cell": {"a": 5.973, "b": 11.461, "c": 8.264}, "sites": [[{"Ni": 0.5, "Co": 0.5}, "4a", 0, 0, 0], [{"Ni": 0.5, "Co": 0.5}, "8e", 0.25, 0.132, 0.25], ["V", "8f", 0, 0.1233, 0.6188], ["O", "8f", 0, -0.0006, 0.2467], ["O", "8f", 0, 0.2498, 0.2286], ["O", "16g", 0.2321, 0.1182, 0.4994]], "relaxed_in": "r²SCAN+U", "starting_structure": "one between the relaxed Ni3V2O8 and Co3V2O8, both begun in the structure of Ni3V2O8, which is a measured one from the Crystallography Open Database"}, "ground_state": {"method": "r²SCAN+U", "program": "dft", "energy_above_hull_meV_per_atom": 1}, "notes_on_the_results": {"notes": ["The cell's spins were started in the ferromagnetic order that was found for Co3V2O8, but any on Ni as they lie in Ni3V2O8, with its ions' orbitals filled as in the end members. No other start was tried, so a lower state may exist, and a real alloy's spins may be disordered. The mixing energy is taken from each end member's own lowest state, which for Ni3V2O8 is ferrimagnetic.", "Of its spins, 3 of the 9 on Ni ended against the net moment, and none had turned over.", "The structure is the supercell's average, in Ni3V2O8's symmetry, and the atoms lie up to 0.04 Å from its sites. A learned potential took the relaxation's first steps, and DFT finished it."]}, "run_times": {"this_property": ["The learned potential PET-OMat, first guess at the structure, which DFT may not use, 2 runs (26 atoms): 10 to 14 s each on 4 vCPUs (AMD EPYC).", "r²SCAN+U single point, 11 runs (26 atoms): from 9 s (45 k-points, light settings) to 3.4 min (160 k-points, spin-polarised) on 4 vCPUs, summing to 8.0 min.", "r²SCAN+U single point, 15 runs (spin-polarised, light settings): from 10 s (26 atoms, 45 k-points) to 37 s (52 atoms, 24 k-points) on 16 vCPUs, summing to 5.0 min.", "r²SCAN+U relaxation (26 atoms, 45 k-points, spin-polarised, 6 steps): 1.9 min on 4 vCPUs (AMD EPYC 7R43).", "r²SCAN+U single point with band energies (26 atoms, 160 k-points, bands at 64 k-points, spin-polarised): 2.6 min on 4 vCPUs (Intel Xeon Platinum 8259CL).", "r²SCAN+U single point with band energies, 2 runs (26 atoms, 160 k-points, spin-polarised): 17 s (bands at 27 k-points) and 31 s (bands at 17 k-points) on 16 vCPUs.", "r²SCAN+U single point, 5 runs (26 atoms): from 16 s (40 k-points, light settings) to 50 s (45 k-points, spin-polarised) on 4 vCPUs (AMD EPYC), summing to 2.3 min.", "r²SCAN+U single point, 25 runs (spin-polarised): from 10 s (26 atoms, 40 k-points, light settings) to 6.5 min (78 atoms, 48 k-points) on 16 vCPUs (AMD EPYC), summing to 14 min.", "r²SCAN+U search for the lowest filling of the orbitals, 3 runs (26 atoms, 12 k-points, spin-polarised, light settings): 49 s to 9.7 min each on 4 vCPUs (AMD EPYC), summing to 17 min.", "r²SCAN+U relaxation, 8 runs (spin-polarised): from 22 s (26 atoms, 45 k-points, 5 steps) to 5.8 min (78 atoms, 3×3×3 k-mesh, 5 steps) on 16 vCPUs (AMD EPYC), summing to 16 min.", "r²SCAN+U single point with band energies, 4 runs (spin-polarised): from 31 s (26 atoms, 144 k-points, bands at 20 k-points) to 8.1 min (78 atoms, 48 k-points, bands at 38 k-points) on 16 vCPUs (AMD EPYC), summing to 17 min.", "The learned potential PET-OMat, relaxations of the shaken end members, with the choice of their supercell (78 atoms): 41 s on 4 vCPUs (AMD EPYC).", "icet and the learned potential PET-OMat, search for a special quasirandom structure, and its relaxation to start DFT from (78 atoms): 30 s on 4 vCPUs (AMD EPYC).", "HSE06 single point with band energies (78 atoms, 8 k-points, bands at 3 k-points, spin-polarised): 6.8 min on 32 vCPUs (AMD EPYC).", "Together these used 20 vCPU-hours.", "Its runs, timed or not, include those on its pure end members."]}}